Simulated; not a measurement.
{"formula": "ErCoSi", "space_group": "Pnma", "property": "surface energy and work function", "of": {"face": "(1 0 0)", "termination": "Si, with Co at 0.29 Å beneath it as cut"}, "method": {"name": "r²SCAN on a slab", "program": "our DFT code", "known_error": "In our r²SCAN tests on four faces of Fe and Ni, work functions were 0.25 to 1.0 eV too low, and Fe's mean surface energy matched measurement; other magnets' are untested."}, "notes": ["The slab was started in the crystal's magnetic order, and no other was tried at the face.", "The surface stress is rough: in our test on one face of a metal, it went from 0.8 to 1.9 N/m with the mesh and the thickness.", "The moments are sizes, for each element's outermost atoms, however deep those lie. Each is within a sphere whose radius is about 0.4 of its atom's shortest bond, so a change in that bond at the face changes the value by that alone.", "The cut breaks 21.0 Er–Co (2.86 to 3.36 Å), 21.0 Er–Si (2.91 to 3.00 Å), 7.0 Co–Si (2.47 Å) and 7.0 Er–Er (3.49 Å) bonds per nm², for the two new faces together.", "The slab is bare and stoichiometric. A learned potential (PET-OMat) chose its cut and starting positions, from which r²SCAN relaxed it. A reconstruction may have been missed, and no other thickness was tried.", "The remaining notes are on the crystal's structure and ground state.", "A real form can lie above another if it is made at high pressure or temperature. DFT can also misrank two forms, as r²SCAN puts rutile above anatase, and hcp Co above bcc.", "Er is calculated as trivalent, with its 4f electrons held in the core, so their moment and levels are left out. Its PAW file is pslibrary's, regenerated with an added f projector that was set by agreement with VASP.", "r²SCAN puts the magnetic metals Cr, Fe and Co too low in energy beside many of their compounds, so one that has been made can seem unstable, most of all where that element is among its competing phases.", "r²SCAN can give a metal moments that are too large, or that the real one lacks, and can choose the wrong order."], "caution": "The crystal's structure or ground state is in some doubt; see the notes after the results.", "structure": {"cell": {"a": 6.807, "b": 4.165, "c": 6.856}, "sites": [["Er", "4c", 0.019, 0.25, 0.1929], ["Co", "4c", 0.3473, 0.25, 0.9322], ["Si", "4c", 0.1957, 0.25, 0.6042]], "relaxed_in": "r²SCAN", "starting_structure": "a calculated one from the Materials Project", "slab": {"atoms": 24, "thickness_A": 13.6, "surface_cell": {"a": 4.17, "b": 6.86, "gamma": 90.0}}}, "values": {"surface_energy_J_per_m2": 1.92, "work_function_eV": 4.67, "tensile_surface_stress_averaged_over_directions_N_per_m": 1.4, "outer_atoms_move_out_from_slab_middle_A": {"Si": 0.01}, "moment_within_spheres_of_topmost_atoms_μB": {"Co": 0.03}, "their_moment_within_spheres_in_the_crystal_μB": {"Co": 0.96}}, "ground_state": {"method": "r²SCAN", "program": "our DFT code", "energy_above_hull_meV_per_atom": 17, "magnetic_order_without_4f_moments": "antiferromagnetic"}, "notes_on_the_results": {"notes": ["Another cut of this face gives 1.82 J/m².", "The remaining notes are on the crystal's structure and ground state.", "The crystal lies 17 meV per atom above another structure of this formula, one built by analogy with a form of TbCoSi, in space group P4/nmm."]}, "run_times": {"this_property": ["The learned potential PET-OMat, first guess at the structure, which DFT may not use (12 atoms): 8 s on 4 vCPUs (AMD EPYC).", "The learned potential PET-OMat, screening and relaxations of candidate slabs, 3 runs (at most 96 atoms): from 35 s (1 face) to 3.5 min (14 faces) on 16 vCPUs (AMD EPYC), summing to 5.0 min.", "Our DFT code, r²SCAN relaxation in a fixed cell, 6 runs (spin-polarised, cell with vacuum): from 60 s to 3.2 min (both of those: 24 atoms, 54 k-points, 5 steps) on 16 vCPUs (AMD EPYC), summing to 13 min.", "Our DFT code, r²SCAN single point, 8 runs (spin-polarised): from 48 s (12 atoms, 1,040 k-points) to 3.7 min (24 atoms, 104 k-points, cell with vacuum) on 16 vCPUs (AMD EPYC), summing to 16 min.", "Together these used 9.0 vCPU-hours.", "These runs were for 5 cuts of its faces together."]}}